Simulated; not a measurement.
{"formula": "MgPtZn2", "space_group": "Pnma", "property": "optical response and colour of a metal", "method": {"name": "r²SCAN", "program": "dft", "known_error": "In our tests on 21 metals, its reflectance near 633 nm missed the measured one by 4 percentage points in the median, but by 19 to 28 in copper, TiN and AuAl₂, and in an earlier test by 38 in VN."}, "notes": ["The spectrum is that of independent particles, without local fields or spin–orbit coupling. The free electrons' damping isn't calculated, but taken as 0.1 eV. The transitions between bands are smeared by 0.1 eV, and their lifetimes, which would smooth peaks and dips, are left out.", "A reflectance is a flat surface's at normal incidence, and the colour is that of its mirror reflection in daylight. They and ε are means over polarisations. The film is free-standing and has that mean ε, and the sunlight is AM1.5G. The sphere is far smaller than the wavelength, and a value for a range is a mean over photon energy.", "The lowest plasmon is taken as the first energy at which ε₁ rises through zero with an ε₂ under 2, or under 5 if that zero is sharp. The strongest peak of energy loss can lie far higher. Over 8 eV ε₁ often grazes zero, so the plasmon can be many eV wide, and another zero could have counted. Its energy hasn't been tested against measurement."], "caution": "The crystal's structure or ground state is in some doubt; see the notes after the results.", "structure": {"cell": {"a": 7.006, "b": 7.757, "c": 4.952}, "sites": [["Mg", "4c", 0.0235, 0.25, 0.1073], ["Pt", "4c", 0.3695, 0.25, 0.8927], ["Zn", "8d", 0.168, 0.0501, 0.6006]], "relaxed_in": "r²SCAN", "starting_structure": "a calculated one from the Alexandria database"}, "values": {"unscreened_plasma_energy_of_free_electrons_eV": 4.97, "least_unscreened_plasma_energy_over_polarisations_eV": 4.68, "polarisation_of_plasmon_and_onset": "along b", "lowest_plasmon_eV": 12.42, "interband_onset_eV": null, "reflectance_percent": {"450 nm": 58, "550 nm": 62, "633 nm": 67, "650 nm": 67}, "permittivity_at_633_nm": {"ε1": -11, "ε2": 18}, "interband_ε2": {"0.5 eV": 75, "0.75 eV": 39, "1 eV": 28, "1.25 eV": 31, "1.5 eV": 25, "2 eV": 16, "3 eV": 10, "5 eV": 5.2}, "plasmonic_quality_−ε1/ε2_at_633_nm": 0.61, "colour_CIELAB": {"L*": 83, "a*": 1, "b*": 4, "C*": 4}, "sunlight_absorbed_by_an_opaque_piece_percent": 33, "daylight_through_a_10_nm_film_percent": 26, "width_of_hyperbolic_range_eV": 0.0, "absorption_of_a_small_sphere_in_water_um2_per_um3": {"400 to 700 nm": 19, "700 to 1350 nm": 4.7}, "mean_interband_ε2_from_800_to_2500_nm": 36}, "ground_state": {"method": "r²SCAN", "program": "dft", "energy_above_hull_meV_per_atom": 23, "magnetic_order": "none"}, "notes_on_the_results": {"notes": ["The free electrons' plasma energy is 4.97 eV (4.8 along a, 5.4 along b and 4.7 along c). The plasmon is given for light polarised along b, where the crystal conducts best. With the transitions between bands, the lowest plasmon lies at 12.42 eV, where that polarisation's ε₁ rises through zero and ε₂, with the free electrons' part, is 1.2.", "For light polarised along b, the ε₂ of the transitions between bands is already over 1 at 0.3 eV, the lowest energy that is looked at, so no onset is given. A clear window, in which it stays under 1 just above the plasmon, is looked for only where the plasmon lies under 5 eV.", "At 633 nm, by axis, ε is −8.7 + 19i along a, −17 + 14i along b and −6.7 + 19i along c. Depending on the polarisation, it reflects 63% along a, 76% along b and 61% along c, a contrast of 15 points.", "The absorption of a small sphere of it in water has no strong, clear peak between 0.5 and 5 eV, but rises to 95 μm² per μm³ by 5 eV. The sphere's plasmon needs ε₁ near −3.5 and a small ε₂.", "From 7.11 eV to 7.47 eV, ε₁ is negative for one polarisation and positive for another. But to count as hyperbolic it has to be larger in size than ε₂ in both, and no such range is 0.05 eV wide. Within that stretch it comes nearest at 7.32 eV, where ε is 0.13 + 3.1i along a, −0.56 + 2.6i along b and −0.15 + 2.8i along c.", "The remaining notes are on the crystal's structure and ground state.", "Another structure of this formula, one from OQMD in space group I4/mmm, lies 19 meV per atom below the crystal."]}, "run_times": {"this_property": ["r²SCAN single point with independent-particle optics (16 atoms, 240 k-points, 120-point k-mesh for the optics, 206 bands, k·p interpolation between the k-points): 86 s on 16 vCPUs (Intel Xeon)."]}}